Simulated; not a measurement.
{"formula": "MnInAlTe4", "space_group": "I-4", "property": "piezoelectric response", "method": {"name": "r²SCAN+rVV10, from the Berry phases and stresses of strained cells, the Born charges and the vibrations at Γ, at 0 K, with those charges from Berry phases, and with the electronic permittivity in PBEsol+U (U = 3.9 eV on Mn), in its magnetic order and averaged over that order's domains", "program": "dft", "known_error": "In our tests of r²SCAN on three crystals like wurtzite, d₃₃ was 2 to 20% from the measured one, and a soft crystal's coefficients, or those whose electrons' and atoms' parts largely cancel, can be much further off; none of those tests was on a magnet."}, "notes": ["The coefficients are the independent ones of one structural domain, in Voigt's notation, with x along a and y in the plane of a and b. e is for a held strain, and d for a free crystal. Both change sign in the inverted crystal.", "The values leave out spin–orbit coupling.", "The remaining notes are on the crystal's structure and ground state.", "Without a U, the gap in r²SCAN+rVV10 of a compound with moments on an open d shell can be several times too narrow.", "With spin–orbit coupling a gap in r²SCAN+rVV10 is usually too narrow, so it needn't be nearer the real one than the gap without.", "r²SCAN+rVV10 can choose the wrong magnetic order, or give one to a crystal that really has none."], "caution": "Some of these results are doubtful; see the notes after them.", "values": {"largest_longitudinal_e_C_per_m2": 0.11, "largest_longitudinal_d_pC_per_N": 2.7, "largest_shear_d_pC_per_N": 6.8, "size_of_hydrostatic_d_pC_per_N": 0.0, "largest_longitudinal_g_mV_m_per_N": 27.8, "largest_thickness_coupling_k2_percent": 0.2, "largest_shear_thickness_coupling_k2_percent": 0.5, "largest_clamped_film_e31f_C_per_m2": 0.12, "largest_harvesting_figure_GPa": 0.14, "e_C_per_m2": {"e14": -0.08, "e15": 0.02, "e31": 0.03, "e36": -0.11}, "d_pC_per_N": {"d14": -3.5, "d15": 0.9, "d31": 1.2, "d36": -6.4}, "elastic_constants_GPa": {"C11": 41.9, "C12": 19.2, "C13": 26.3, "C33": 44.8, "C44": 22.8, "C66": 17.9, "C16": -0.1}}, "structure": {"cell": {"a": 6.228, "c": 11.97}, "sites": [["Mn", "2a", 0, 0, 0], ["In", "2b", 0, 0, 0.5], ["Al", "2c", 0, 0.5, 0.25], ["Te", "8g", 0.2363, 0.2533, 0.8603]], "relaxed_in": "r²SCAN+rVV10", "starting_structure": "a calculated one, made by putting other elements into a structure from the Materials Project or the Crystallography Open Database and relaxing it with the learned potential PET-OMat"}, "ground_state": {"method": "r²SCAN+rVV10", "program": "dft", "energy_above_hull_meV_per_atom": 0, "magnetic_order": "antiferromagnetic"}, "notes_on_the_results": {"notes": ["Those differ slightly, which adds to the error of any difference between the runs, and can by itself fail a check.", "Perturbation theory here doesn't take r²SCAN with spin, so the electronic permittivity, on which k² and g rest in part, is PBEsol+U's. HSE06 gave no electronic permittivity. The response to a field didn't converge with the k-points of our usual mesh, and no finer one was run. So PBEsol stood in for HSE06, with a U of 3.9 eV on Mn. In our tests PBEsol+U's value was 8 to 34% above HSE06's in seven magnets, and 81% in one with a narrow gap, so it doesn't compare well with another crystal's in HSE06.", "The longitudinal e is largest in size along (x, y, z) = (0.50, 0.64, 0.58), at −0.11 C/m². Of that, +0.54 comes from the electrons with the atoms held, and −0.65 from the atoms' shifts.", "A plate's most nearly longitudinal thickness vibration has a coupling k² of up to 0.2%, with the plate's normal along (x, y, z) = (0.51, 0.67, 0.54). Along it, the static permittivity with the cell held is 10.9, and the stiffness against stretching is 58 GPa. A shear thickness vibration's k² is up to 0.5%, with the normal along (x, y, z) = (−0.10, 0.72, 0.68). Its motion is along (x, y, z) = (0.99, 0.11, 0.05), with an e of 0.10 C/m² in size and a stiffness at zero field of 20.0 GPa. The static permittivity along that normal is 11.0.", "In a film that its substrate holds in the plane, the transverse coefficient e₃₁,f, which is the charge on its faces for a stretch in the plane, is up to 0.12 C/m² in size, with the film's normal along c. With that normal, e₃₁,f is −0.12 C/m² for a stretch along (x, y, z) = (0.62, 0.78, 0.00), against +0.12 for one across that. Of the −0.12, +0.47 comes from the electrons with the atoms held, and −0.59 from the atoms' shifts. The harvesting figure e₃₁,f²/ε is up to 0.14 GPa, with the normal along c, where the film's relative permittivity is 11.3.", "In size, the largest longitudinal d is 2.7 pC/N, along (x, y, z) = (0.49, 0.66, 0.58). The largest voltage coefficient g of a plate with electrodes on its faces, which is d over the free crystal's permittivity, both along its normal, is 27.8 mV m/N, along (x, y, z) = (0.49, 0.66, 0.57). The largest shear coefficient of any cut is 6.8 pC/N in size, with the field along c, and the shear in the plane normal to the field. The crystal isn't polar, so an equal pressure on all sides gives no polarisation.", "The electrons' and the atoms' parts largely cancel, so e and the figures that follow from it are rough.", "A run warned that its k-mesh is coarse for the Berry phase, since the states at two neighbouring points overlap by only 0.78. So e and the figures that follow from it may be off, by an amount that we haven't tested.", "For comparison, the crystal was relaxed again and calculated wholly in PBEsol, with a U of 3.9 eV on Mn, without dispersion forces. Its volume there is 0.7% smaller. Its gap on the k-mesh is then 1.38 eV. That gives a largest longitudinal e of 0.12 C/m² and d of 3.3 pC/N. That relaxation, and any run in PBEsol with phonons or Berry phases, count in this record's times, but not in its values."]}, "run_times": {"this_property": ["r²SCAN+rVV10 finite-difference Γ-point phonons with their ground state (14 atoms, 40 k-points, spin-polarised): 9.6 min on 16 vCPUs (AMD EPYC).", "r²SCAN+rVV10 single point with Berry-phase polarisation, 56 runs (14 atoms, spin-polarised): from 23 s (60 k-points) to 40 s (90 k-points) on 16 vCPUs (AMD EPYC), summing to 30 min.", "HSE06 single point (14 atoms, 12 k-points, spin-polarised): 38 s on 16 vCPUs (AMD EPYC).", "HSE06 DFPT permittivity and Born charges with their ground state (14 atoms, 12 k-points, spin-polarised): 32 min on 32 vCPUs (AMD EPYC).", "PBEsol+U single point (14 atoms, 24 k-points, spin-polarised): 19 s on 4 vCPUs (AMD EPYC).", "PBEsol+U single point, 2 runs (14 atoms, 90 k-points, spin-polarised): 19 to 21 s each on 16 vCPUs (AMD EPYC).", "PBEsol+U single point with band energies, 4 runs (14 atoms, 90 k-points, spin-polarised): from 30 s (bands at 22 k-points) to 65 s (bands at 113 k-points) on 16 vCPUs (AMD EPYC), summing to 2.9 min.", "PBEsol+U DFPT permittivity and Born charges with their ground state (14 atoms, 12 k-points, spin-polarised): 97 s on 16 vCPUs (AMD EPYC).", "PBEsol+U DFPT permittivity and Born charges with their ground state (14 atoms, 60 k-points, further k-points of its own for the field's response, spin-polarised): 3.7 min on 16 vCPUs (AMD EPYC).", "PBEsol+U relaxation (14 atoms, 24 k-points, spin-polarised, 5 steps): 13 s on 16 vCPUs (AMD EPYC).", "PBEsol+U DFPT Γ-point phonons, permittivity and Born charges with their ground state (14 atoms, 60 k-points, further k-points of its own for the field's response, spin-polarised): 11 min on 16 vCPUs (AMD EPYC).", "PBEsol+U single point with Berry-phase polarisation, 13 runs (14 atoms, 90 k-points, spin-polarised): 28 to 36 s each on 16 vCPUs (AMD EPYC), summing to 6.9 min.", "Together these used 35 vCPU-hours."]}}